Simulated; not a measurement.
{"material": "Ag(111) on PtCoO₂(01−12) (delafossite structure)", "family": "metal films on metallic oxides", "design": {"metal": "Ag(111)", "substrate": "PtCoO2(01-12)"}, "interface": "Ag(111) on PtCoO₂(01−12) (delafossite structure)", "metal_structure": "fcc", "model": "A clean film on a clean face, at 0 K. It is strained to a common cell with at least six of its atoms to a layer, and never to a smaller one or a multiple of that, even where the two lattices match, so it usually meets the face at many different sites. The work of adhesion is the work to part them, or twice the metal's surface energy if that is less. The contact angle follows from it by the Young–Dupré equation.", "method": "r²SCAN+rVV10 with PAW at 450 eV, in the DFT code. The learned potential PET-MAD searched for the face's reconstruction and the film's placing, and DFT relaxed the lowest that it found, with the ceramic's lower half held and the film's outer layers rigid. There is no dipole correction. Each material's crystal and surface energy, and an insulator's band edges, were calculated once beforehand, and aren't among this design's timed runs.", "check_against_measurements": {"summary": "No measurement of wetting was found for these crystals, so the values are unchecked. On insulating oxides and halides, the same method's changes were 0.73 J/m² off, against 0.84 for predicting none.", "properties": {}}, "known_limit": "There is no Hubbard U, and no spin unless the metal is a magnet, so the oxide's metal ions at the cut face may be poorly described.", "work_of_adhesion_J_per_m2": 1.67, "work_to_part_J_per_m2": 1.67, "work_to_part_before_sides_relax_J_per_m2": 1.79, "work_to_part_by_PET_MAD_J_per_m2": 1.24, "contact_angle_degrees": 70, "metal_surface_energy_J_per_m2": 1.24, "ceramic_surface_energy_mean_of_both_faces_J_per_m2": 1.89, "first_layer_above_highest_ceramic_atom_angstrom": 2.03, "first_layer_to_nearest_ceramic_atom": {"Ag–O": {"least_angstrom": 2.27, "mean_angstrom": 2.75}, "Ag–Co": {"least_angstrom": 2.65, "mean_angstrom": 3.18}, "Ag–Pt": {"least_angstrom": 2.71, "mean_angstrom": 3.22}}, "in_the_top_angstrom_of_a_cell_of_the_bare_face": "1 O, 1 Co and 1 Pt", "area_angstrom2": 86.3, "film_principal_strains": [0.0652, -0.0613], "angle_as_laid_between_film_shortest_in_plane_bond_and_face_shortest_repeat_degrees": 33.2, "k_mesh": [4, 2, 1], "crystals": ["PtCoO₂ is indexed in R-3m, with a = 2.811 Å, c = 17.763 Å, as DFT relaxed it. It started from the Materials Project's entry mp-19210, which PET-MAD relaxed first."], "structure_relaxed_by_PET_MAD": {"cell_angstrom": [[0.0, 6.14, 0.0], [-14.057, 0.0, 0.0], [0.0, 0.0, 28.201]], "elements": ["O", "O", "O", "O", "O", "Co", "Co", "Co", "Co", "Co", "Pt", "Pt", "Pt", "Pt", "Pt", "O", "O", "O", "O", "O", "O", "O", "O", "O", "O", "Co", "Co", "Co", "Co", "Co", "Pt", "Pt", "Pt", "Pt", "Pt", "O", "O", "O", "O", "O", "O", "O", "O", "O", "O", "Co", "Co", "Co", "Co", "Co", "Pt", "Pt", "Pt", "Pt", "Pt", "O", "O", "O", "O", "O", "O", "O", "O", "O", "O", "Co", "Co", "Co", "Co", "Co", "Pt", "Pt", "Pt", "Pt", "Pt", "O", "O", "O", "O", "O", "Ag", "Ag", "Ag", "Ag", "Ag", "Ag", "Ag", "Ag", "Ag", "Ag", "Ag", "Ag", "Ag", "Ag", "Ag", "Ag", "Ag", "Ag", "Ag", "Ag", "Ag", "Ag", "Ag", "Ag", "Ag", "Ag", "Ag", "Ag", "Ag", "Ag", "Ag", "Ag", "Ag", "Ag", "Ag", "Ag", "Ag", "Ag", "Ag", "Ag", "Ag", "Ag", "Ag", "Ag", "Ag", "Ag", "Ag", "Ag"], "positions_angstrom": [[-11.246, 3.188, 5.5], [-8.435, 3.188, 5.5], [-5.624, 3.188, 5.5], [-2.812, 3.188, 5.5], [-0.001, 3.188, 5.5], [-9.841, 4.258, 6.016], [-7.029, 4.258, 6.016], [-4.218, 4.258, 6.016], [-1.407, 4.258, 6.016], [-12.652, 4.258, 6.016], [-11.246, 1.312, 6.072], [-8.435, 1.312, 6.072], [-5.624, 1.312, 6.072], [-2.812, 1.312, 6.072], [-0.001, 1.312, 6.072], [-11.246, 5.479, 6.495], [-8.435, 5.479, 6.495], [-5.623, 5.479, 6.495], [-2.812, 5.479, 6.495], [-0.001, 5.479, 6.495], [-9.84, 3.852, 7.828], [-7.028, 3.852, 7.828], [-4.217, 3.852, 7.828], [-1.406, 3.852, 7.828], [-12.651, 3.852, 7.828], [-11.245, 5.004, 8.325], [-8.434, 5.004, 8.325], [-5.623, 5.004, 8.325], [-2.811, 5.004, 8.325], [0.0, 5.004, 8.325], [-9.839, 1.933, 8.358], [-7.028, 1.933, 8.358], [-4.217, 1.933, 8.358], [-1.405, 1.933, 8.358], [-12.651, 1.933, 8.358], [-9.84, 0.008, 8.867], [-7.028, 0.008, 8.867], [-4.217, 0.008, 8.867], [-1.406, 0.008, 8.867], [-12.651, 0.008, 8.867], [-11.246, 4.502, 10.158], [-8.433, 4.503, 10.157], [-5.623, 4.503, 10.159], [-2.813, 4.503, 10.157], [0.0, 4.502, 10.158], [-9.84, 5.64, 10.699], [-7.029, 5.64, 10.697], [-4.218, 5.64, 10.697], [-1.407, 5.64, 10.699], [-12.652, 5.639, 10.697], [-11.248, 2.567, 10.67], [-8.429, 2.565, 10.662], [-5.624, 2.568, 10.672], [-2.818, 2.565, 10.661], [-14.055, 2.566, 10.67], [-11.247, 0.641, 11.215], [-8.433, 0.644, 11.214], [-5.624, 0.644, 11.21], [-2.814, 0.644, 11.213], [-0.0, 0.641, 11.216], [-9.842, 5.132, 12.537], [-7.027, 5.142, 12.535], [-4.22, 5.141, 12.535], [-1.406, 5.132, 12.535], [-12.653, 5.145, 12.536], [-11.248, 0.169, 13.063], [-8.436, 0.157, 13.069], [-5.624, 0.173, 13.06], [-2.812, 0.156, 13.07], [-0.002, 0.17, 13.062], [-9.835, 3.184, 13.0], [-7.034, 3.202, 13.038], [-4.216, 3.2, 13.036], [-1.414, 3.184, 12.997], [-12.654, 3.211, 13.043], [-9.842, 1.274, 13.55], [-7.037, 1.278, 13.572], [-4.213, 1.277, 13.572], [-1.41, 1.275, 13.552], [-12.655, 1.288, 13.551], [-3.255, 4.947, 15.426], [-3.284, 8.131, 15.687], [-5.632, 6.477, 15.724], [-7.994, 4.949, 15.426], [-5.621, 9.691, 15.526], [-7.963, 8.143, 15.686], [-10.288, 6.508, 15.698], [-12.65, 5.027, 15.442], [-10.356, 9.673, 15.653], [-12.654, 8.086, 15.754], [-0.962, 6.504, 15.703], [-0.889, 9.674, 15.643], [-1.56, 5.002, 17.997], [-1.547, 8.101, 17.987], [-3.88, 6.528, 17.958], [-6.243, 4.977, 17.991], [-3.895, 9.639, 17.958], [-6.222, 8.104, 17.983], [-8.548, 6.527, 17.952], [-10.926, 5.028, 17.994], [-8.588, 9.629, 17.969], [-10.911, 8.077, 18.01], [-13.271, 6.52, 17.976], [-13.25, 9.638, 17.982], [0.187, 5.01, 20.348], [0.187, 8.08, 20.348], [-2.155, 6.545, 20.348], [-4.498, 5.01, 20.348], [-2.155, 9.614, 20.348], [-4.498, 8.08, 20.348], [-6.841, 6.545, 20.348], [-9.184, 5.01, 20.348], [-6.841, 9.614, 20.348], [-9.184, 8.08, 20.348], [-11.527, 6.545, 20.348], [-11.527, 9.614, 20.348], [-2.936, 5.01, 22.701], [-2.936, 8.079, 22.701], [-5.279, 6.545, 22.701], [-7.622, 5.01, 22.701], [-5.279, 9.614, 22.701], [-7.622, 8.079, 22.701], [-9.965, 6.545, 22.701], [-12.308, 5.01, 22.701], [-9.965, 9.614, 22.701], [-12.308, 8.079, 22.701], [-0.594, 6.545, 22.701], [-0.594, 9.614, 22.701]]}, "structure_relaxed_by_DFT": {"cell_angstrom": [[0.0, 6.14, 0.0], [-14.057, 0.0, 0.0], [0.0, 0.0, 28.201]], "elements": ["O", "O", "O", "O", "O", "Co", "Co", "Co", "Co", "Co", "Pt", "Pt", "Pt", "Pt", "Pt", "O", "O", "O", "O", "O", "O", "O", "O", "O", "O", "Co", "Co", "Co", "Co", "Co", "Pt", "Pt", "Pt", "Pt", "Pt", "O", "O", "O", "O", "O", "O", "O", "O", "O", "O", "Co", "Co", "Co", "Co", "Co", "Pt", "Pt", "Pt", "Pt", "Pt", "O", "O", "O", "O", "O", "O", "O", "O", "O", "O", "Co", "Co", "Co", "Co", "Co", "Pt", "Pt", "Pt", "Pt", "Pt", "O", "O", "O", "O", "O", "Ag", "Ag", "Ag", "Ag", "Ag", "Ag", "Ag", "Ag", "Ag", "Ag", "Ag", "Ag", "Ag", "Ag", "Ag", "Ag", "Ag", "Ag", "Ag", "Ag", "Ag", "Ag", "Ag", "Ag", "Ag", "Ag", "Ag", "Ag", "Ag", "Ag", "Ag", "Ag", "Ag", "Ag", "Ag", "Ag", "Ag", "Ag", "Ag", "Ag", "Ag", "Ag", "Ag", "Ag", "Ag", "Ag", "Ag", "Ag"], "positions_angstrom": [[-11.246, 3.188, 5.5], [-8.435, 3.188, 5.5], [-5.624, 3.188, 5.5], [-2.812, 3.188, 5.5], [-0.001, 3.188, 5.5], [-9.841, 4.258, 6.016], [-7.029, 4.258, 6.016], [-4.218, 4.258, 6.016], [-1.407, 4.258, 6.016], [-12.652, 4.258, 6.016], [-11.246, 1.312, 6.072], [-8.435, 1.312, 6.072], [-5.624, 1.312, 6.072], [-2.812, 1.312, 6.072], [-0.001, 1.312, 6.072], [-11.246, 5.479, 6.495], [-8.435, 5.479, 6.495], [-5.623, 5.479, 6.495], [-2.812, 5.479, 6.495], [-0.001, 5.479, 6.495], [-9.84, 3.852, 7.828], [-7.028, 3.852, 7.828], [-4.217, 3.852, 7.828], [-1.406, 3.852, 7.828], [-12.651, 3.852, 7.828], [-11.245, 5.004, 8.325], [-8.434, 5.004, 8.325], [-5.623, 5.004, 8.325], [-2.811, 5.004, 8.325], [0.0, 5.004, 8.325], [-9.839, 1.933, 8.358], [-7.028, 1.933, 8.358], [-4.217, 1.933, 8.358], [-1.405, 1.933, 8.358], [-12.651, 1.933, 8.358], [-9.84, 0.008, 8.867], [-7.028, 0.008, 8.867], [-4.217, 0.008, 8.867], [-1.406, 0.008, 8.867], [-12.651, 0.008, 8.867], [-11.244, 4.501, 10.164], [-8.431, 4.5, 10.164], [-5.623, 4.503, 10.166], [-2.814, 4.5, 10.164], [-0.0, 4.501, 10.164], [-9.837, 5.646, 10.699], [-7.028, 5.648, 10.7], [-4.217, 5.648, 10.7], [-1.408, 5.646, 10.699], [-12.651, 5.646, 10.696], [-11.245, 2.575, 10.688], [-8.428, 2.572, 10.685], [-5.623, 2.577, 10.696], [-2.818, 2.572, 10.685], [-14.056, 2.575, 10.687], [-11.243, 0.653, 11.207], [-8.433, 0.654, 11.211], [-5.623, 0.657, 11.209], [-2.813, 0.654, 11.21], [-0.001, 0.653, 11.207], [-9.839, 5.153, 12.519], [-7.026, 5.16, 12.521], [-4.22, 5.161, 12.521], [-1.406, 5.153, 12.518], [-12.651, 5.161, 12.514], [-11.246, 0.182, 13.051], [-8.436, 0.174, 13.067], [-5.623, 0.182, 13.056], [-2.81, 0.175, 13.065], [0.0, 0.182, 13.051], [-9.83, 3.205, 12.993], [-7.032, 3.215, 13.017], [-4.213, 3.217, 13.018], [-1.415, 3.205, 12.988], [-12.651, 3.222, 13.006], [-9.842, 1.29, 13.551], [-7.032, 1.294, 13.559], [-4.214, 1.295, 13.555], [-1.404, 1.291, 13.546], [-12.652, 1.302, 13.518], [-3.289, 4.936, 15.419], [-3.306, 8.112, 15.647], [-5.664, 6.46, 15.705], [-8.01, 4.926, 15.422], [-5.643, 9.674, 15.49], [-8.001, 8.134, 15.641], [-10.304, 6.486, 15.665], [-12.682, 5.019, 15.425], [-10.395, 9.674, 15.63], [-12.682, 8.065, 15.705], [-1.0, 6.489, 15.668], [-0.916, 9.674, 15.63], [-1.559, 4.998, 17.953], [-1.543, 8.094, 17.931], [-3.878, 6.52, 17.906], [-6.242, 4.965, 17.945], [-3.892, 9.631, 17.903], [-6.215, 8.108, 17.916], [-8.54, 6.524, 17.895], [-10.924, 5.019, 17.95], [-8.587, 9.621, 17.923], [-10.906, 8.074, 17.943], [-13.267, 6.513, 17.919], [-13.249, 9.63, 17.926], [0.2, 5.009, 20.273], [0.2, 8.079, 20.273], [-2.143, 6.544, 20.273], [-4.486, 5.009, 20.273], [-2.143, 9.614, 20.273], [-4.486, 8.079, 20.273], [-6.828, 6.544, 20.273], [-9.171, 5.009, 20.273], [-6.828, 9.614, 20.273], [-9.171, 8.079, 20.273], [-11.514, 6.544, 20.273], [-11.514, 9.614, 20.273], [-2.924, 5.009, 22.626], [-2.924, 8.079, 22.626], [-5.267, 6.544, 22.626], [-7.609, 5.009, 22.626], [-5.267, 9.614, 22.626], [-7.609, 8.079, 22.626], [-9.952, 6.544, 22.626], [-12.295, 5.009, 22.626], [-9.952, 9.614, 22.626], [-12.295, 8.079, 22.626], [-0.581, 6.544, 22.626], [-0.581, 9.614, 22.626]]}, "run_times": ["search of a film's placings with PET-MAD (128 atoms): 54 s on 16 vCPUs (AMD EPYC).", "r²SCAN+rVV10 relaxation of a slab, 5 runs (48 to 128 atoms): 37 to 422 s each on 16 vCPUs (AMD EPYC, Intel Xeon)."]}